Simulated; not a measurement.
{"formula": "TeO2", "space_group": "Ima2", "property": "Seebeck coefficient against doping and temperature", "of": {"carriers": "electrons"}, "method": {"name": "Boltzmann equation at a constant relaxation time, on r²SCAN's bands with spin–orbit coupling", "program": "The DFT code and BoltzTraP2 26.3.1", "known_error": "In our only tests with gaps over 1 eV in r²SCAN, on three oxides and TiCoSb, whose gaps reach 2.2 eV, it fell short of all 14 measured coefficients, typically by a third."}, "notes": ["BoltzTraP2 interpolated the bands from 422 k-points that symmetry leaves distinct, and misses further points near the edges by about 1 meV.", "Each mass is that of one parabolic band with as many electrons and the same conductivity or Seebeck coefficient.", "While one sign of carrier conducts, the coefficient depends on how the relaxation time changes with energy, and not on its length. The second set of values has scattering in proportion to the density of states, which in doped crystals missed measurements by more, nearly always falling short, and sometimes had the wrong sign.", "The highest power factor is sought among the dopings of 10¹⁷ to 10²¹ per cm³ that give the coefficient the carriers' own sign, and leave the Fermi level within 0.5 eV of the gap.", "Doping only moves the Fermi level in the static crystal's bands, which is crude at 10²¹ per cm³. Phonon drag and polarons are left out, and whether the crystal can be so doped or so heated isn't calculated.", "The remaining notes are on the crystal's structure and ground state.", "The gap in r²SCAN is typically 20 to 30% too narrow, by our tests.", "With spin–orbit coupling a gap in r²SCAN is usually too narrow, so it needn't be nearer the real one than the gap without."], "caution": "Some of these results are doubtful; see the notes after them.", "values": {"net_doping_per_cm3": [1e+18, 1e+19, 1e+20, 1e+21], "seebeck_coefficient_microvolt_per_K": {"300 K": [-582, -384, -188, -59], "600 K": [-662, -464, -268, -107], "900 K": [-716, -518, -322, -143]}, "seebeck_coefficient_with_scattering_by_density_of_states_microvolt_per_K": {"300 K": [-555, -357, -165, 5], "600 K": [-613, -415, -216, -31], "900 K": [-654, -455, -257, -70]}, "seebeck_coefficient_by_axis_microvolt_per_K": {"a": {"300 K": [-584, -386, -189, -51], "600 K": [-658, -459, -263, -98], "900 K": [-709, -511, -314, -135]}, "b": {"300 K": [-538, -340, -150, -76], "600 K": [-637, -439, -249, -126], "900 K": [-718, -520, -328, -170]}, "c": {"300 K": [-590, -391, -197, -89], "600 K": [-692, -494, -300, -138], "900 K": [-748, -550, -354, -168]}}, "conductivity_over_relaxation_time_1e18_per_ohm_m_s": {"300 K": [0.037, 0.37, 3.8, 32], "600 K": [0.035, 0.35, 3.4, 28], "900 K": [0.029, 0.29, 2.9, 24]}, "conductivity_over_relaxation_time_by_axis_1e18_per_ohm_m_s": {"a": {"300 K": [0.091, 0.91, 9.3, 75], "600 K": [0.084, 0.84, 8.3, 66], "900 K": [0.069, 0.69, 6.8, 55]}, "b": {"300 K": [0.0069, 0.068, 0.58, 3.3], "600 K": [0.0048, 0.047, 0.44, 3.3], "900 K": [0.0038, 0.038, 0.37, 3.1]}, "c": {"300 K": [0.014, 0.14, 1.4, 17], "600 K": [0.015, 0.15, 1.5, 16], "900 K": [0.015, 0.15, 1.5, 15]}}, "fermi_level_above_the_conduction_band_bottom_eV": {"300 K": [-0.11, -0.05, 0.02, 0.18], "600 K": [-0.28, -0.16, -0.03, 0.15], "900 K": [-0.47, -0.29, -0.11, 0.11]}, "conductivity_mass_in_electron_masses": {"300 K": [0.76, 0.76, 0.75, 0.88], "600 K": [0.81, 0.81, 0.82, 0.99], "900 K": [0.96, 0.96, 0.98, 1.2]}, "seebeck_mass_in_electron_masses": {"300 K": [2.0, 2.0, 1.9, 2.0], "600 K": [1.8, 1.8, 1.8, 1.9], "900 K": [1.9, 1.9, 1.9, 1.9]}, "highest_power_factor_over_relaxation_time_1e10_W_per_m_K2_s": {"300 K": 14, "600 K": 34, "900 K": 50}, "doping_at_that_power_factor_per_cm3": {"300 K": 1e+20, "600 K": 5e+20, "900 K": 7e+20}, "seebeck_coefficient_at_that_power_factor_microvolt_per_K": {"300 K": -160, "600 K": -144, "900 K": -164}, "gap_of_these_bands_eV": 3.07}, "structure": {"cell": {"a": 6.885, "b": 13.096, "c": 4.502}, "sites": [["Te", "4b", 0.25, 0.127, 0], ["Te", "4b", 0.25, 0.6437, 0.2071], ["O", "4b", 0.25, 0.5146, 0.517], ["O", "4b", 0.25, 0.7048, 0.5908], ["O", "8c", 0.0556, 0.148, 0.7104]], "relaxed_in": "r²SCAN", "starting_structure": "a calculated one from the Alexandria database"}, "ground_state": {"method": "r²SCAN", "program": "dft", "energy_above_hull_meV_per_atom": 35, "magnetic_order": "none"}, "notes_on_the_results": {"notes": ["The bands have a gap of 3.07 eV, against a gap of 3.22 eV without spin–orbit coupling.", "Within 0.3 eV of their bottom, the conduction bands have minima at the zone-boundary point k = (0.5, 0.5, 0.5) (2 valleys), at a point near k = (0.21, 0, 0) (2 valleys, in one spin–orbit branch, 0.14 eV higher), at a point near k = (0.54, 0, 0.44) (4 valleys, in one spin–orbit branch, 0.15 eV higher) and at Γ (one valley, in one spin–orbit branch, 0.18 eV higher). Here k is in the reciprocal axes of the conventional cell. Valleys with a barrier of under 15 meV between them count as one. Where the coupling parts the spins, a valley that is named for a point may lie beside it.", "The values without an axis are for grains of all orientations side by side. It can conduct under 5% as well along b as it does at best, so the coefficient there is of little use.", "The remaining notes are on the crystal's structure and ground state.", "The crystal lies 35 meV per atom above another structure of this formula, a measured one (COD 1520934) in space group P2_12_12_1.", "Another structure of this formula, a measured one (COD 1530871) in space group P4_32_12, lies 34 meV per atom below the crystal."]}, "run_times": {"this_property": ["r²SCAN+SOC single point with band energies, 4 runs (12 atoms, 48 k-points): from 22 s (bands at 56 k-points) to 33 s (bands at 42 k-points) on 16 vCPUs, summing to 1.9 min.", "BoltzTraP2, band interpolation and Boltzmann transport (12 atoms, 16 bands, 422 irreducible k-points): 24 s on 4 vCPUs (AMD EPYC).", "BoltzTraP2, band interpolation and search for valleys (12 atoms, 16 bands, 422 irreducible k-points): 16 s on 4 vCPUs (AMD EPYC).", "Together these used 34 vCPU-minutes."]}}